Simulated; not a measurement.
{"series": "CH3C(CH2)NCH*, on the clean faces of conductors", "what_changes": "the face", "about": "These values are gathered from the members' own records, and the series may have further members that aren't given here. A pair of members is compared in the methods that have both. The methods disagree on it if two put it in opposite orders, each by more than any stated margin, and it's otherwise too close to tell if one is within that margin. Signs are counted likewise. A percentage is null where the mean size is within the margin. Agreement between methods doesn't show that they're right.", "quantities": [{"quantity": "the energy of 4 CH4(g) + NH3(g) → CH3C(CH2)NCH* + 6.5 H2(g), in eV", "methods_and_checks": ["Plane-wave PAW DFT. rev-vdW-DF2 made the structures and vibrations, from starts that learned potentials proposed, and r²SCAN+rVV10, optB88-vdW and RPBE are single points on those structures. optB88-vdW is close kin to rev-vdW-DF2, so their agreement shows little, and RPBE has no dispersion, so it binds large fragments too weakly. A star marks what is adsorbed. Each fragment is alone in its cell on a clean face, where a film that grows is crowded and rough. Energies are electronic, with no zero-point energy unless they say so. Against 9 binding energies of H, O and small molecules on Ru, Rh and Ir, derived from measurements, the mean absolute error was 0.33 eV (29% of the mean size) in rev-vdW-DF2, 0.49 (43%) in r²SCAN+rVV10, 0.33 (29%) in optB88-vdW and 0.29 (25%) in RPBE. In rev-vdW-DF2, all of them were too strong. RPBE's error is mostly that of NH₃ and two alkanes, which it binds too weakly or not at all. In rev-vdW-DF2, 7 differences between them of over 0.2 eV (0.61 on average) were 25% off, and 100% had the right sign. So rev-vdW-DF2 missed our pass mark (0.2 eV and 25%, with differences under 50% off and 85% right in sign). Trends between faces are barely tested. No measured case had a halogen, a precursor or a large ligand, or was on Mo or a compound."], "members": [{"member": "CoSi₂(111)", "rev-vdW-DF2": 4.22, "r²SCAN+rVV10": 4.6, "optB88-vdW": 4.17, "RPBE": 5.7}, {"member": "NiSi(010)", "rev-vdW-DF2": 3.07, "r²SCAN+rVV10": 3.31, "optB88-vdW": 3.04, "RPBE": 4.88}], "agreement": {"margin": 0.05, "all methods but RPBE": {"on_each_member's_sign": {"agree": 2, "disagree": 0}, "on_each_pair's_order": {"agree": 1, "disagree": 0}}, "all methods": {"on_each_member's_sign": {"agree": 2, "disagree": 0}, "on_each_pair's_order": {"agree": 1, "disagree": 0}}, "r²SCAN+rVV10 against rev-vdW-DF2": {"on_each_member's_sign": {"agree": 2, "disagree": 0}, "on_each_pair's_order": {"agree": 1, "disagree": 0}, "mean_difference": 0.31, "mean_absolute_difference_as_percent_of_the_mean_size": 8.5, "mean_absolute_difference_in_changes_between_members_as_percent_of_their_mean_size": 12.2}, "optB88-vdW against rev-vdW-DF2": {"on_each_member's_sign": {"agree": 2, "disagree": 0}, "on_each_pair's_order": {"agree": 1, "disagree": 0}, "mean_difference": -0.04, "mean_absolute_difference_as_percent_of_the_mean_size": 1.1, "mean_absolute_difference_in_changes_between_members_as_percent_of_their_mean_size": 1.7}, "RPBE against rev-vdW-DF2": {"on_each_member's_sign": {"agree": 2, "disagree": 0}, "on_each_pair's_order": {"agree": 1, "disagree": 0}, "mean_difference": 1.65, "mean_absolute_difference_as_percent_of_the_mean_size": 45.1, "mean_absolute_difference_in_changes_between_members_as_percent_of_their_mean_size": 28.7}}}]}